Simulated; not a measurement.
{"film": "Co", "face": "Co(0001)", "precursor": "Co2(CO)8", "co_reactants": ["H2O"], "about": "A calculated cycle of thermal atomic layer deposition (ALD), in growth on one face of the film itself, so it says nothing of nucleation on another material. Its values are calculated, and use a measurement only where they say so. The precursor and the process may never have been tried, and volatility wasn't calculated. * marks an adsorbed species, (g) a gas and (s) a solid. Formulas show which atoms are joined, and no multiple bonds.", "caveat": "In rev-vdW-DF2's tests of this slab with Cl, CO and an adatom, a finer k-mesh than the energies' moved an energy of adsorption by up to 0.02 eV (1.2%), a wider cell (where the site was the same) by 0.01 eV (0.7%), and more held layers by 0.02 eV (0.9%), where the percentages are of those energies' mean size. r²SCAN+rVV10 makes the clean slab a stronger magnet than rev-vdW-DF2 does (1.80 μB an atom against 1.67), and can stand apart on it: counted from CH₄ and H₂, it puts a C atom 0.67 eV higher, against at most 0.13 on the pure metals without spin.", "series": ["Thermal ALD on Co(0001) with H2O, in which the metal's precursor changes", "Thermal ALD on Co(0001) from Co2(CO)8, in which the co-reactant changes", "Thermal ALD from Co2(CO)8 and H2O, in which the film or its face changes"], "conditions": "Co2(CO)8 at 10 Pa for 2 s, then H2O at 100 Pa for 10 s, each followed by 5 s in vacuum. Single Co(CO)4 units are in equilibrium with larger molecules, which are taken to land as such units with no barrier.", "method": {"slab": "The slab was cut from the crystal at rev-vdW-DF2's lattice (a = 2.478, c = 4.003 Å), and is 6.0 Å thick, with its lowest 50% of atoms held. It's a magnet in rev-vdW-DF2, with up to 1.7 μB on an atom, and the learned potentials that proposed its structures take no spin.", "dft": "Plane-wave PAW DFT in our DFT code. Each adsorbed fragment and each step was calculated alone on a slab about 11 to 14 Å wide. Learned potentials proposed poses and paths, and rev-vdW-DF2 gave the structures and the adsorbates' harmonic vibrations. r²SCAN+rVV10, optB88-vdW and RPBE are single points on those. optB88-vdW is close kin to rev-vdW-DF2, so their agreement shows little. RPBE has no dispersion, and can leave a molecule unbound on those structures, which acts as a false barrier to its landing, so its kinetics means little for bulky precursors.", "network": "The steps were listed by rule: the loss of each ligand, the scissions of small fragments, chosen transfers of H and of ligands, and the ways to volatile products. A step outside that list may be faster. A metal complex or silane that any of our cycles doses is taken only in the pose in which it lands, even where a step makes it on the face. Some have a form that is lower by 0.2 to about 2 eV, so such a step can be far too slow. No step here joins C* to C2*, which can matter. ", "rates": "Harmonic transition-state theory, on the adsorbates' own modes less a saddle's lowest, with those under 50 cm⁻¹ raised to that, and ideal gases with their full entropy. There's no tunnelling, and equivalent paths count once. Diffusion and a molecule's landing in its adsorbed state are assumed to have no barrier. An atom joins or leaves a solid, with no barrier, as a bare adatom. On a flat face a lone one usually lies well above the solid, so the last ligand may leave more easily at a real step or island. A metal atom can also do so with one of the face's O, as at a kink, and in a further run with one halogen. Either can give etching, which may or may not be real. Where DFT's layers of a compound film's own elements, or of Al or Zn, gather into islands, atoms also pass straight between those and the solids, which can speed etching as well as growth, though a step's values are a lone adatom's. Other atoms first have to leave theirs.", "simulation": "Our own mean-field rate equations, with 15 sites a nm² and nothing fitted to measurements, ran from the clean face for up to 100 cycles. Residues can go on building up for thousands, so even a growth that isn't marked as still changing may later fall, or stop. By-products never return, one with a metal, Si or B but no C or H leaves no faster than its vapour pressure in that functional allows (where it isn't also a reactant, and the calculated solids and 100 Pa of O2 can make it up; RPBE's is often many powers of ten above the others', and can give false etching), and the face keeps its structure. In a cycle, residues stay on top and block the face, and a solid that their chemical potentials favour is only noted. The precursor was also run by itself, on the steps that all its cycles on this face share, and once more with its metal's carbides, nitrides, oxides and phosphides free to grow and one atomic layer of the film within reach. Any carbon of its own can also become graphite, with no barrier, in a third such run, and in no other. In those three its own O, and its N except on a nitride, are crowded as its other fragments are. No other solid has a surface of its own, so the model can miss the growth of an oxide that ends a real window. The cycles ended sooner only where they repeated exactly, or were very slow to integrate. Any others are marked as still changing if their deposit varied by over 5% plus 0.005 atoms a nm² in the last 30, unless they swing. A swing's mean can depend on the time steps. Bare foreign adatoms that are under 1e-20 a site name no solid, unless the face also holds islands of them, or bare carbon chains.", "crowding": "A fragment's binding weakens as in DFT's layers of it, or of one with the same two or more atoms other than H, and steeply beyond the densest, which a small cell can make too sharp for a large ligand. Any other, and NH3, is raised by the layer's spreading pressure times its van der Waals footprint, and if it's volatile by at most its binding. Any attraction in DFT's layers is left out, unless single atoms gather into islands. A gas with a calculated vapour pressure counts as volatile above 1e-4 Pa, a sharp switch that can itself start or stop the growth. Only this cycle's own layers lend their curves, so another cycle on this face may crowd the same fragment differently. A molecule that may lie on top of the layer takes almost no room, so one that evaporates slowly can pile up past a layer. A metal complex's saddle is raised as its reactants are, and any other by the mean of its two sides. There are no hydrogen bonds between unlike species, so NH3 and H2O are hindered too much. In 5678 of our rev-vdW-DF2 calculations of a fragment or a saddle in a layer of another, made after this rule was chosen, the mean rise was 0.52 eV, and 0.80 eV by this rule, whose mean error was 0.50 eV (77% of the rises' mean size). 40% of those layers were of O, CO, Cl or F, and 75% on pure metals. A full layer can jam, since a step's products need their whole size in it, which can give a false lack of growth. Growth can be very sensitive to those sizes: making one residue 7% smaller cut one cycle's a hundredfold, and giving fragments that differ only in H their own sizes, in place of one, moved some onsets by over 200 K, in several functionals alike. The model also assumes that H crowds only H, that bare metal atoms crowd only each other, that a co-reactant's own O, N, halogen, Si, B, Al or Zn species crowd only each other (but for O beside a halide or oxide precursor), and that all the rest crowd each other. In DFT's layers those groups do crowd each other. The assumption stands in for a real layer's defects and for reactions on top of it, so the groups' amounts can add up to more than a real face holds. One further run has a single group."}, "checks_against_measurements": ["This model missed our pass mark against published processes (70% of each outcome right, and temperatures within 50 K, better than guessing their median and 75% in order). So did an earlier version, whose cases guided its changes. It ran at its own doses, on flat faces, and is fitted to no case, but wasn't built blind to any. Growth counted, self-limited or not, at any temperature that the paper tried, unless one foreign solid stayed favoured. The figures are rev-vdW-DF2's. Its new cases are too few for a pass. Of 6 processes that grew the metal, it grew it in 3, but all of those are just old cases with one more dose. In 6 that grew an oxide or a nitride, it grew no metal, but nothing else either. For 7 precursors, its temperatures of decomposition were a mean 219 K from the published ones (42% of the absolute temperature; +162 K with its sign), or 120 K (23%; +40 K) if their carbon can become graphite, against 85 K for guessing their median. Many of the published ones are only upper bounds, and one is disputed. On the old cases, which are no test of the changes, it grew the metal in 19 of the 24 that did (RPBE in 4, and rev-vdW-DF2 in 2 if every adsorbate crowds every other), and wrongly in 3 of the 11 that didn't. It was off by 78 K (16%; +58 K) in 18 lowest reported temperatures of growth, against 47 K for guessing, and by 267 K (50%; +255 K) in 8 of decomposition, or 126 K (24%; +37 K) with graphite, against 86 K. Temperatures outside 50 to 650 °C count as those ends, and without graphite 9 of the 15 precursors didn't decompose below 650 °C. Most of the processes that grew the metal burn the ligands of Ru, Rh or Ir, and none confirms the model's growth from a chloride, or of a silicide or an aluminide.", "The model also missed our pass mark on published processes for Co, Cu, Ni, Pt, W and four nitrides, with no silicide or aluminide among them. They were listed beforehand, but the model was then changed after runs on closely related cycles, and a few weren't calculated. In rev-vdW-DF2 it grew the metal in 13 of 15 that did (7 if every adsorbate crowds every other, and 4 in RPBE), though two of those were only a Cu precursor's own decomposition. The count stayed at 13 until more of nitrogen's steps were added, which made it 14, but that came after these results had been seen, so the gain is no test. It grew the metal in just 2 of 12 more that had been set aside as poorer tests. It grew a conducting nitride in 2 of 10 that did, and only from 450 °C. Of 28 that gave an oxide, another nitride or nothing, it wrongly grew the conductor in 11 (4 with that crowding), and nothing in 14. With O₂ or O₃ as the only co-reactant, all 12 processes of Co, Cu, Ni and W really gave oxides, but it gave the metal in 7. It was off by a mean 122 K (23% of the absolute temperature; +89 K with its sign) in 11 lowest reported temperatures of growth, most of all on the nitrides, against 79 K for guessing their median. In 11 temperatures of decomposition, many only bounds and none on Cu or Ni, it was off by 264 K (51%; +264 K), or 135 K (26%; +84 K) with graphite, against 66 K. Those figures count as 650 °C the 2 that didn't grow below that, and the 7 that didn't decompose (1 with graphite).", "Against the tabulated enthalpies of 26 whole reactions of 12 precursors (halides, carbonyls and RuO₄), for each molecule of precursor, the mean absolute error was 1.57 eV (47% of the mean size) in rev-vdW-DF2, 1.59 (47%) in r²SCAN+rVV10, 1.94 (57%) in optB88-vdW and 1.76 (52%) in RPBE. Every one was too far uphill in every method, so the methods' spread doesn't show this error. VASP repeated three of them in all but RPBE, and was a further 0.05 to 0.36 eV uphill (2% to 13% of the error). In rev-vdW-DF2, 93 differences between them of over 0.3 eV (5.1 on average) were 15% off, and 95% had the right sign. So rev-vdW-DF2 missed our pass mark (0.5 eV and 15%). For 3 that burn two precursors' ligands, the mean absolute error was 5.53 eV (8.9% of the mean size) in rev-vdW-DF2, 4.46 (7.1%) in r²SCAN+rVV10, 5.67 (9.1%) in optB88-vdW and 4.88 (7.8%) in RPBE. So rev-vdW-DF2 missed our pass mark (the same).", "Against 15 barriers of small molecules on Ru, Rh, Ir and NiAl, derived from measurements (three are those of functionals that match molecular beams, one of them RPBE), the mean absolute error was 0.41 eV (46% of the mean size) in rev-vdW-DF2, 0.50 (55%) in r²SCAN+rVV10, 0.35 (39%) in optB88-vdW and 0.16 (18%) in RPBE. On average rev-vdW-DF2 put the 7 from the gas 0.56 eV (77%) too low, the 5 splittings on the surface 0.29 eV (31%) too low and the 3 recombinations 0.28 eV (22%) too high. In rev-vdW-DF2, 29 differences between them of over 0.2 eV (0.87 on average) were 58% off, and 86% had the right sign. So rev-vdW-DF2 missed our pass mark (0.2 eV and 25%, with differences under 50% off and 85% right in sign). RPBE met it. Trends between faces are barely tested. No measured case had a halogen, a precursor or a large ligand, or was on Mo or a silicide.", "Against 9 binding energies of H, O and small molecules on Ru, Rh and Ir, derived from measurements, the mean absolute error was 0.33 eV (29% of the mean size) in rev-vdW-DF2, 0.49 (43%) in r²SCAN+rVV10, 0.33 (29%) in optB88-vdW and 0.29 (25%) in RPBE. In rev-vdW-DF2, all of them were too strong. RPBE's error is mostly that of NH₃ and two alkanes, which it binds too weakly or not at all. In rev-vdW-DF2, 7 differences between them of over 0.2 eV (0.61 on average) were 25% off, and 100% had the right sign. So rev-vdW-DF2 missed our pass mark (0.2 eV and 25%, with differences under 50% off and 85% right in sign). Trends between faces are barely tested. No measured case had a halogen, a precursor or a large ligand, or was on Mo or a compound."], "this_network": {"fragments": 37, "steps": {"with a saddle": 55, "with no saddle on their lowest proposed path": 2, "with an estimated top": 1}, "layers": 10}, "how_steps_are_given": "Each functional's list is the reaction energy and the barrier (electronic, in eV), and log10 of the rate constant per second at 200, 300 and 400 °C. All are for the bare face, and count from reactants that lie apart, so crowding changes them. A rate is the constant times each reactant's coverage, and a landing's is for one site at its dose's pressure. The bonds and the prefactor are rev-vdW-DF2's, and the prefactor goes with the electronic barrier at 300 °C. The lists of fastest steps rank only scissions, chosen transfers and desorption, and not additions or most other reverse steps, which may be faster.", "cycle": {"simulation": "rev-vdW-DF2's at 50 °C", "outcome": "unlimited growth", "its last cycle's balance for each Co atom, to two figures, without traces but with side reactions, which an endless supply of gas can make huge": "0.5 Co2(CO)8(g) + 0.19 H2O(g) → Co(s) + 0.19 CO2(g) + 3.8 CO(g) + 0.19 H2(g)", "route": "One closed route along that cycle's net flows, for one unit of Co. Others run beside it, so its net reaction needn't be the balance. On balance this route takes up no H2O.", "net": {"reaction": "1/2 Co2(CO)8(g) → Co(s) + 4 CO(g)", "electronic energy, and free energy at 200, 300 and 400 °C with each gas at 1 bar, in eV": {"rev-vdW-DF2": [3.22, 0.56, 0.05, -0.44], "r²SCAN+rVV10": [3.19, 0.53, 0.03, -0.47], "optB88-vdW": [3.13, 0.47, -0.04, -0.53], "RPBE": [2.66, 0.0, -0.51, -1.01]}, "agreement": "The functionals disagree on the sign at 300 °C, where they differ by up to 0.56 eV, or 356% of its mean size.", "by_other_methods": {"about": "Enthalpy at 298 K, partly from measurement. The gases and the solid's free atoms are in each method, in Gaussians, with rev-vdW-DF2's vibrations. The atoms condense by their elements' measured enthalpies of sublimation (CRC Handbook, 2000), and a compound forms from its elements in rev-vdW-DF2. It has no spin–orbit coupling, whose lowering of a heavy atom would put deposition further downhill. No rate or simulation uses it. Against the tabulated enthalpies of 12 reductions of gaseous halides and oxides by H₂, the mean absolute error was 0.46 eV (20% of the mean size) in ωB97M-V, 0.55 (23%) in ωB97M(2) and 0.35 (15%) in CCSD(T). So ωB97M-V missed our pass mark (0.5 eV and 15%). On the 26 reactions by which the slabs' methods were checked, the mean absolute error was 0.72 eV (21% of the mean size) in ωB97M-V, 0.85 (25%) in ωB97M(2) and 0.32 (9.4%) in CCSD(T). On the 3 that burn ligands, the mean absolute error was 1.68 eV (2.7% of the mean size) in ωB97M-V, 1.68 (2.7%) in ωB97M(2) and 0.32 (2.1%) in CCSD(T) (on the 1 that gave a value). No scored case had Rh or Ir. The double hybrid ωB97M(2) can break down on Ni and Co complexes: it gives 4.0 eV for Ni(CO)4 → Ni + 4 CO, over twice CCSD(T)'s 1.9. No scored case had Co.", "enthalpy_at_25_°C_eV": {"ωB97M-V": 0.33, "ωB97M(2)": 4.22}}}, "doses": [{"dose": "Co2(CO)8", "sum": "1/2 Co2(CO)8(g) → Co(s) + 4 CO(g)", "steps": [{"step": "Co2(CO)8(g) → 2 Co(CO)4*", "times": "1/2", "rev-vdW-DF2": [-5.56, 0.0, 3.6, 2.5, 0.4], "r²SCAN+rVV10": [-5.48, 0.0, 2.9, 0.5, -1.3], "optB88-vdW": [-5.08, 0.0, 3.5, 2.0, -0.1], "RPBE": [-1.24, 0.0, -2.9, -4.4, -5.5]}, {"step": "Co(CO)4* → Co(CO)3* + CO*", "note": "In DFT further bonds parted beyond its top.", "rev-vdW-DF2": [-0.08, 10.7, 11.2, 11.5], "r²SCAN+rVV10": [-0.14, 0.13, 11.9, 12.2, 12.3], "optB88-vdW": [-0.14, 0.21, 11.0, 11.4, 11.7], "RPBE": [-0.46, 0.06, 12.6, 12.8, 12.9], "bonds_at_the_saddle": "Co–O 2.48 Å", "log10_prefactor": 13.3}, {"step": "Co(CO)3* → Co(CO)2* + CO*", "rev-vdW-DF2": [-0.14, 0.1, 11.4, 11.6, 11.7], "r²SCAN+rVV10": [0.16, 0.31, 9.2, 9.8, 10.2], "optB88-vdW": [-0.13, 0.18, 10.6, 10.9, 11.1], "RPBE": [-0.21, 0.3, 9.3, 9.9, 10.2], "bonds_at_the_saddle": "Co–O 2.38 Å", "log10_prefactor": 12.5}, {"step": "Co(CO)2* → Co(CO)* + CO*", "rev-vdW-DF2": [0.17, 0.28, 10.3, 10.8, 11.2], "r²SCAN+rVV10": [0.16, 0.21, 11.1, 11.4, 11.7], "optB88-vdW": [0.18, 0.29, 10.2, 10.7, 11.1], "RPBE": [0.16, 0.26, 10.4, 10.9, 11.3], "bonds_at_the_saddle": "Co–O 3.15 Å", "log10_prefactor": 13.2}, {"step": "Co(CO)* → Co* + CO*", "rev-vdW-DF2": [-0.07, 0.08, 11.8, 12.0, 12.1], "r²SCAN+rVV10": [-0.07, 0.04, 12.2, 12.3, 12.4], "optB88-vdW": [-0.1, 0.05, 12.1, 12.2, 12.3], "RPBE": [-0.18, 0.0, 13.0, 12.9, 12.9], "bonds_at_the_saddle": "Co–O 2.92 Å", "log10_prefactor": 12.7}, {"step": "CO* → CO(g)", "times": "4", "rev-vdW-DF2": [1.79, 1.79, -2.8, 0.4, 2.6], "r²SCAN+rVV10": [1.69, 1.69, -1.8, 1.2, 3.3], "optB88-vdW": [1.71, 1.71, -2.0, 1.0, 3.2], "RPBE": [1.22, 1.22, 3.2, 5.3, 6.8], "log10_prefactor": 16.1}, {"step": "Co* → Co(s)", "reaction_energy_eV": {"rev-vdW-DF2": -1.03, "r²SCAN+rVV10": -0.95, "optB88-vdW": -0.98, "RPBE": -0.94}}]}]}, "competing_reactions": {"fastest_steps_of_each_reactant_and_ligand": {"Co(CO)4*": [{"step": "Co(CO)4* → Co(CO)3* + CO*", "values": "as above"}, {"step": "Co(CO)4* → Co(CO)4(g)", "rev-vdW-DF2": [3.64, 3.64, -18.9, -12.1, -7.3], "r²SCAN+rVV10": [3.48, 3.48, -17.2, -10.7, -6.2], "optB88-vdW": [3.37, 3.37, -16.0, -9.7, -5.3], "RPBE": [1.08, 1.08, 8.4, 10.4, 11.8], "log10_prefactor": 19.9}], "H2O*": [{"step": "H2O* → H2O(g)", "rev-vdW-DF2": [0.44, 0.44, 10.8, 11.4, 11.8], "r²SCAN+rVV10": [0.55, 0.55, 9.6, 10.4, 11.0], "optB88-vdW": [0.45, 0.45, 10.7, 11.3, 11.7], "RPBE": [0.05, 0.05, 13.0, 13.1, 13.1], "log10_prefactor": 15.3}, {"step": "H2O* + O* → 2 OH*", "rev-vdW-DF2": [-0.37, 0.29, 10.0, 10.3, 10.6], "r²SCAN+rVV10": [-0.84, 0.11, 11.9, 11.9, 11.9], "optB88-vdW": [-0.37, 0.28, 10.1, 10.4, 10.6], "RPBE": [-0.16, 0.4, 8.8, 9.4, 9.7], "bonds_at_the_saddle": "O–H 1.42 Å, H–O 1.09 Å", "log10_prefactor": 12.9}, {"step": "H2O* → OH* + H*", "rev-vdW-DF2": [-0.68, 0.9, 4.8, 6.1, 7.0], "r²SCAN+rVV10": [-0.96, 0.87, 5.1, 6.3, 7.2], "optB88-vdW": [-0.66, 0.94, 4.3, 5.7, 6.7], "RPBE": [-0.4, 1.08, 2.8, 4.5, 5.6], "bonds_at_the_saddle": "O–H 1.33 Å", "log10_prefactor": 14.0}], "CO*": [{"step": "CO* → CO(g)", "values": "as above"}, {"step": "CO* → C* + O*", "rev-vdW-DF2": [0.54, 2.28, -11.9, -7.7, -4.8], "r²SCAN+rVV10": [0.79, 2.39, -13.0, -8.7, -5.6], "optB88-vdW": [0.55, 2.31, -12.1, -7.9, -5.0], "RPBE": [0.97, 2.62, -15.5, -10.7, -7.3], "bonds_at_the_saddle": "C–O 1.80 Å", "log10_prefactor": 12.4}]}, "the_precursor_alone": {"about": "One dose and purge of the precursor on the clean face at 400 °C, in rev-vdW-DF2's simulation.", "gases_given_off_less_taken_up_per_nm2": {"CO(g)": 620000, "Co(CO)4(g)": -160000, "Co2(CO)8(g)": -81}, "left_on_each_nm2": {}, "one_of_its_routes": "Co(CO)4(g) → Co(s) + 4 CO(g)", "steps": [{"step": "Co(CO)4(g) → Co(CO)4*", "rev-vdW-DF2": [-3.64, 0.0, 2.8, 3.7, 3.7], "r²SCAN+rVV10": [-3.48, 0.0, 3.7, 3.7, 3.7], "optB88-vdW": [-3.37, 0.0, 3.1, 3.7, 3.7], "RPBE": [-1.08, 0.0, 3.8, 3.7, 3.7]}, {"step": "Co(CO)4* → Co(CO)3* + CO*", "values": "as above"}, {"step": "Co(CO)3* → Co(CO)2* + CO*", "values": "as above"}, {"step": "Co(CO)2* → Co(CO)* + CO*", "values": "as above"}, {"step": "Co(CO)* → Co* + CO*", "values": "as above"}, {"step": "CO* → CO(g)", "times": "4", "values": "as above"}, {"step": "Co* → Co(s)", "values": "as above"}]}, "by_thermodynamics": {"about": "Each reactant's most favourable overall reaction by itself or with the film, whatever its rate, among the calculated solids and this network's gases, by rev-vdW-DF2's free energy at 300 °C.", "Co2(CO)8": {"reaction": "Co(CO)4(g) → Co(s) + 2 C(s) + 2 CO2(g)", "electronic energy, and free energy at 200, 300 and 400 °C with each gas at 1 bar, in eV": {"rev-vdW-DF2": [-2.71, -2.78, -2.8, -2.82], "r²SCAN+rVV10": [-2.86, -2.93, -2.95, -2.97], "optB88-vdW": [-2.55, -2.62, -2.65, -2.67], "RPBE": [-2.08, -2.15, -2.17, -2.19]}, "agreement": "The functionals agree on the sign at 300 °C, where they differ by up to 0.78 eV, or 30% of its mean size."}, "H2O": "none"}, "decomposition_in_the_gas": {"method": "Single points in Gaussian bases in our DFT code, on PBE0-D3(BJ) structures, for the single steps that a search with the learned potential OrbMol-v2 found likeliest. Saddles have transition-state theory's rates, and bonds that break without one a ceiling, from rejoining at every collision. The rates are for 10 Pa of the vapour in 100 Pa of N2, and are forward ones alone, so less is lost where the products rejoin. Surfaces, chains and routes of several steps aren't counted, and can be far faster. Against 5 measured rates of silanes' and aluminium alkyls' eliminations at high pressure, the rates were off by a mean factor of 18.1 in ωB97M-V, 19.8 in PBE0-D3(BJ) and 86.0 in r²SCAN-D4. As free-energy barriers, in ωB97M-V, 8 differences between them of over 0.2 eV (0.68 on average) were 29% off, and 100% had the right sign. So ωB97M-V missed our pass mark (tenfold, with differences under 50% off and 85% right in sign). No transition metal's rate was checked, nor the slowing at low pressure. These rates aren't in the simulation.", "Co2(CO)8": {"fastest_at_400_°C": "Co(CO)4 → Co(CO)3 + CO", "doubts": ["Some of these results are doubtful; see the notes after them."], "log10 of a ceiling on the calculated channels' forward rate per second at 200, 300 and 400 °C": {"ωB97M-V": [3.9, 5.0, 5.7], "PBE0-D3(BJ)": [2.6, 4.2, 5.1], "r²SCAN-D4": [4.0, 2.8, 4.0], "ωB97M(2)": [-4.2, -0.1, 2.8], "CCSD(T)": [4.8, 3.4, 4.5]}, "note": "The rate also counts the bridged molecule's own channels, which fade as it splits, so it can fall with temperature.", "notes_on_the_results": {"doubts": ["ωB97M-V's energy of Co(CO)4 → Co(CO)3 + CO is 36 kJ/mol below CCSD(T)'s 147 (both electronic), so the main value is unsure.", "The energy of Co(CO)4 → Co(CO)3 + CO by ωB97M(2) lies 40 kJ/mol outside the other functionals' 111 to 160 (all electronic). Either side may be wrong."]}}, "H2O": {"fastest_at_400_°C": "H2O → OH + H", "log10 of a ceiling on the calculated channels' forward rate per second at 200, 300 and 400 °C": {"ωB97M-V": [-45.4, -36.0, -29.4], "PBE0-D3(BJ)": [-44.1, -35.0, -28.5], "r²SCAN-D4": [-44.1, -34.9, -28.5], "ωB97M(2)": [-45.7, -36.3, -29.6], "CCSD(T)": [-45.7, -36.3, -29.6]}}}}, "simulated_growth": {"about": "Simulated every 25 °C. Growth is the metal's atoms a nm² in the last cycle, and counts from 0.15. It's unlimited, as in chemical vapour deposition, if it's over 30 or if a dose of the precursor by itself still deposits over a quarter as much after 200 to 1,900 s of it, on the shared steps, which lack any traps or routes that this cycle's add. That deposit may then still be changing, by tenfold or more. What one reactant deposits otherwise is named at about that share, and etching is a net loss of the metal. Such rates assume an endless supply of gas. Self-limited growth needn't be saturated, since the cycle may clear the residues that stop a reactant by itself. A window is where growth is self-limited, the metal's share of the deposit is within 9 at.% of the film's, the precursor doesn't go on depositing with its residues, and no foreign solid is named. One is named only if it's favoured at the end of every dose (in unlimited growth, of the precursor's), among the elements and the incomplete set of compounds, nearly all binary, that were calculated. The face also has to hold over one atom a nm² of each of its foreign elements, even if only in whole ligands, so a solid may be favoured within a window too. Of several, the one that gains most for each of its atoms is named, though another may be more stable. All four functionals put every checked deposition from a halide, a carbonyl or RuO4 too far uphill, by about half of its enthalpy's mean size, so a lack of growth, or etching, may be false even where they agree.", "doubt": "With no Hubbard U, rev-vdW-DF2 forms CoO from its elements with a static energy of -1.58 eV, 32% less in size than r²SCAN+rVV10's -2.33, so it may miss an oxide. The precursor's carbon has no sink in the model's main runs, so any that stays shuts the face, and limits the growth by assumption. A lack of deposition by the precursor alone, or a window's upper end, is therefore no sign that it's stable. In the other limit, if its carbon can also become graphite with no barrier, which may be too easy, the precursor alone first goes on depositing at 50 °C in rev-vdW-DF2. Only bare C atoms and chains become graphite, so any other fragments can jam the face, and delay that by over 100 K.", "rev-vdW-DF2": {"outcomes": {"50 to 225 °C": "unlimited growth", "250 to 600 °C": "unlimited growth, with solid C favoured", "625 to 650 °C": "unlimited growth"}, "°C": [100, 150, 200, 250, 300, 350, 400], "Co in a cycle": [28, 1100, 19000, 160000, 170000, 160000, 160000], "Co from the precursor alone, with no sink for its carbon": [28, 1100, 19000, 160000, 170000, 160000, 160000], "Co from the precursor alone, if its residues can form solids, and its carbon graphite, with no barrier": [28, 1100, 19000, 160000, 170000, 160000, 160000], "C left in broken ligands by its first dose": [0, 0, 0, 0, 0, 0, 0]}, "r²SCAN+rVV10": {"outcomes": {"50 to 300 °C": "unlimited growth", "325 to 525 °C": "unlimited growth, with solid C favoured", "550 to 650 °C": "unlimited growth"}, "°C": [100, 150, 200, 250, 300, 350, 400], "Co in a cycle": [75, 2600, 39000, 170000, 170000, 160000, 160000], "Co from the precursor alone, with no sink for its carbon": [72, 2600, 39000, 170000, 170000, 160000, 160000], "Co from the precursor alone, if its residues can form solids, and its carbon graphite, with no barrier": [72, 2600, 39000, 170000, 170000, 160000, 160000], "C left in broken ligands by its first dose": [0, 0, 0, 0, 0, 0, 0]}, "optB88-vdW": {"outcomes": {"50 to 225 °C": "unlimited growth", "250 to 550 °C": "unlimited growth, with solid C favoured", "575 to 650 °C": "unlimited growth"}, "°C": [100, 150, 200, 250, 300, 350, 400], "Co in a cycle": [90, 3000, 46000, 190000, 170000, 160000, 160000], "Co from the precursor alone, with no sink for its carbon": [90, 3000, 46000, 190000, 170000, 160000, 160000], "Co from the precursor alone, if its residues can form solids, and its carbon graphite, with no barrier": [90, 3000, 46000, 190000, 170000, 160000, 160000], "C left in broken ligands by its first dose": [0, 0, 0, 0, 0, 0, 0]}, "RPBE": {"outcomes": {"50 to 650 °C": "unlimited growth"}, "°C": [100, 150, 200, 250, 300, 350, 400], "Co in a cycle": [2300, 23000, 110000, 160000, 170000, 160000, 140000], "Co from the precursor alone, with no sink for its carbon": [2300, 23000, 110000, 160000, 170000, 160000, 140000], "Co from the precursor alone, if its residues can form solids, and its carbon graphite, with no barrier": [2300, 23000, 110000, 160000, 170000, 160000, 140000], "C left in broken ligands by its first dose": [0, 0, 0, 0, 0, 0, 0]}, "rev-vdW-DF2, if every adsorbate crowds every other": {"50 to 200 °C": "unlimited growth", "225 to 250 °C": "unlimited growth, with solid C favoured", "275 to 425 °C": "unlimited growth", "450 to 600 °C": "unlimited growth, with solid C favoured", "625 to 650 °C": "unlimited growth"}}, "one_simulated_cycle": {"about": "Cycle 52 of rev-vdW-DF2's simulation at 50 °C, on each nm². Only the largest amounts are given.", "doses": [{"dose": "Co2(CO)8", "gases_given_off_less_taken_up": {"CO(g)": 1.0, "Co2(CO)8(g)": -0.14, "CO2(g)": 0.043, "H2(g)": 0.016}, "left_after_its_purge": {"CO*": 9.4, "O*": 4.8, "H*": 1.0}}, {"dose": "H2O", "gases_given_off_less_taken_up": {"H2O(g)": -0.051, "H2(g)": 0.035, "CO2(g)": 0.0076}, "left_after_its_purge": {"CO*": 9.4, "O*": 4.8, "H*": 1.1}}]}, "simulated_window_up_to_400_°C": {"rev-vdW-DF2": "none", "r²SCAN+rVV10": "none", "optB88-vdW": "none", "RPBE": "none", "agreement": "No functional has one.", "rev-vdW-DF2, if every adsorbate crowds every other": "none"}}